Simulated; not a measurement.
{"formula": "Nb4NiP", "space_group": "P4/mcc", "property": "orbital make-up of the electronic states", "method": {"name": "r²SCAN, with Löwdin's projections of the states", "program": "our DFT code", "known_error": "In our tests on 61 crystals, our DFT code and VASP agreed within 0.05 eV on a centre and 1 point on a share nine times in ten, but another choice of orbitals often changes a share by 10 to 60% of itself, and typically moves a centre by 0.1 eV, or by 0.3 for an early metal's d and 0.7 for a metal's p."}, "notes": ["Our DFT code projects the states on free atoms' orbitals, made orthogonal by Löwdin's method, and our own script averages over energy, so counts and shares are approximate.", "A shell's centre is the mean energy of the middle 80% of its filled states, over all its element's atoms, and its marks are the means around their 10% and 90% points. Its count includes its share of the bonds, so a formally empty shell has one too.", "Energies are from the Fermi level, and states are counted down to −12 eV, or −17 for Nb 4d and P 3p. A shell may have gaps between its marks, so its centre is a mean and needn't be a level. Weight in a distant band can pull a mark far out, and the centre too.", "Densities of states are of both spins, and are converged to about 5%, except beside narrow peaks and in dips. Those at the Fermi level are averaged over about 0.1 eV, so beside a steep edge they take in its tail.", "The rest of the states lies in shells that aren't named, such as most elements' outer s, or in no orbital, as between the atoms. Most metals' empty p shells aren't projected on, so their neighbours' counts and shares take in part of that weight.", "The remaining notes are on the crystal's structure and ground state.", "A real form can lie above another if it is made at high pressure or temperature. DFT can also misrank two forms, as r²SCAN puts rutile above anatase, and hcp Co above bcc."], "caution": "The crystal's structure or ground state is in some doubt; see the notes after the results.", "values": {"filled_shells": {"Nb 4d": {"electrons_per_atom": 4.3, "centre_eV": -2.23, "lower_mark_eV": -5.0, "upper_mark_eV": -0.5}, "Ni 3d": {"electrons_per_atom": 8.7, "centre_eV": -2.73, "lower_mark_eV": -3.7, "upper_mark_eV": -1.2}, "P 3p": {"electrons_per_atom": 3.4, "centre_eV": -5.27, "lower_mark_eV": -8.3, "upper_mark_eV": -2.4}}, "states_at_the_fermi_level_per_eV_per_atom": 0.72, "mean_states_per_eV_per_atom_in_ranges_from_the_fermi_level": {"−1.5 to 0 eV": 0.93, "−0.3 to 0 eV": 0.8, "0 to 0.3 eV": 0.81, "0 to 1.5 eV": 0.71}, "shares_at_the_fermi_level_percent": {"Nb 4d": 76, "Ni 3d": 11, "P 3p": 2, "the rest": 11}, "states_at_the_fermi_level_per_eV_per_atom_of_its_element": {"Nb 4d": 0.82, "Ni 3d": 0.49, "P 3p": 0.077}}, "structure": {"cell": {"a": 6.142, "c": 4.963}, "sites": [["Nb", "8m", 0.1625, 0.3381, 0], ["Ni", "2a", 0, 0, 0.25], ["P", "2c", 0.5, 0.5, 0.25]], "relaxed_in": "r²SCAN", "starting_structure": "a calculated one from the Materials Project"}, "ground_state": {"method": "r²SCAN", "program": "our DFT code", "energy_above_hull_meV_per_atom": 107, "magnetic_order": "none"}, "notes_on_the_results": {"notes": ["Within 1.5 eV of the Fermi level the density of states, per eV and atom and averaged over about 0.1 eV, is highest (1.13) at −1.35 eV. Within 1.5 eV of the Fermi level it is lowest (0.54) at +0.65 eV.", "The remaining notes are on the crystal's structure and ground state.", "The crystal lies 107 meV per atom above another structure of this formula, one from our own calculations in space group P4/nbm."]}, "run_times": {"this_property": ["Our DFT code, r²SCAN single point with density of states (12 atoms, 252 k-points, 1,573-point k-mesh for the density of states): 17 s on 16 vCPUs (AMD EPYC)."]}}